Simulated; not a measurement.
{"material": "amorphous SiO₂/largely crystalline HfO₂ with an oxide layer of 50% Mo and 50% Tm", "family": "dipole layers between amorphous silica and largely crystalline hafnia", "design": {"dopant": "Mo", "codopant": "Tm", "share": 50}, "added_cations_1e14_per_cm2": {"Mo": 3.63, "Tm": 3.63}, "method": "Learned potentials made this structure. NEP89 quenched the two films, and PET-MAD relaxed them, and then, with every mass set to 25 u, melted the middle of the stack at 5000 K, held it at 3200 K for 4.5 ps, cooled it to 1400 K in 9 ps and then to 100 K, and relaxed it. r²SCAN in our DFT code at 500 eV (PAW, Γ point, dipole correction) then relaxed it for up to 12 steps, towards 0.12 eV/Å. Atoms tagged 0 stayed where the potentials put them, and those tagged 2 moved as one body. The undoped stacks' and crystalline oxides' values were calculated beforehand in our DFT code, with the same PAW files. A threshold shift is the vacuum step of a blank, which is the same stack with a layer of HfO₂, less this stack's. The learned potential is poor for open 4f shells, so it melted Lu in place of Tm, and only the DFT relaxation tells the two apart. There Tm is trivalent, with its 4f electrons held in the core, so their levels are left out of the gap.", "check_against_measurements": "This method missed its check: for six elements, differences between mean shifts were 0.32 V off, where 0.25 was allowed and predicting no change gives 0.44. That supports a large change's direction, and not its size. The other quantities are unchecked. No measured shift was compared for Mo. No measured shift was compared for Tm.", "limits": "There is no silicon channel, gate metal or fixed charge, and the layer was put at the interface by hand. The potentials have no explicit long-range electrostatics. PET-MAD's energies favour large dipoles more than r²SCAN's do, so it probably exaggerates differences between layers. The slab's free faces can set its gap. The melt's height is fixed by an assumed volume for each oxide, which the added thickness mostly repeats.", "note": "This is one small glass. Its step scatters from glass to glass by 0.6 to 1.2 V, depending on the layer, so only the mean of many is a prediction. A state's shares are as our DFT code divides it among the atoms, and another division would give other shares.", "caution": "Some of these results are doubtful; see the notes after them.", "zero_of_the_shifts": "The blank only adds HfO₂ to HfO₂, which should shift nothing, yet its vacuum step lies 0.26 ± 0.05 V from that of the stack with no layer, for an unknown cause. So the zero of these shifts is unsure by about that much, and those from the blank were mostly more negative than the measured ones. This layer's mean shift is negative from the blank and positive from the stack with no layer, so the calculation doesn't show which way it moves a threshold.", "threshold_shift_of_all_cells_V": {"mean": -0.023, "standard_error": 0.073, "cells": 126, "mean_from_the_stack_with_no_layer": 0.239}, "r2SCAN": {"vacuum_step_hafnia_less_silica_eV": 0.206, "slab_gap_eV": 1.722, "highest_filled_state_shares": {"O": 0.96, "Si": 0.0, "Hf": 0.04, "Mo": 0.0, "Tm": 0.0}, "lowest_empty_state_shares": {"O": 0.38, "Si": 0.01, "Hf": 0.01, "Mo": 0.59, "Tm": 0.01}, "threshold_shift_V": -1.435, "largest_force_left_eV_per_angstrom": 0.088, "dopants": {"Mo": {"effective_coordination_number": 3.85, "oxygen_bond_angstrom": 1.778, "share_of_its_oxygens_on_Si": 0.06, "share_of_its_oxygens_on_Hf": 0.35}, "Tm": {"effective_coordination_number": 5.36, "oxygen_bond_angstrom": 2.222, "share_of_its_oxygens_on_Si": 0.25, "share_of_its_oxygens_on_Hf": 0.4}}, "Si_O_Si_bridges": 46, "oxygens_on_one_Si": 4, "O_O_bonds": 0}, "structure_from_the_learned_potentials": {"cell_angstrom": [10.5, 10.5, 30.0], "elements": "O Si O O Si Si O O O O O Si O Si O Si O O Si O O O O Si Si O Si O Si O Si O O O Si Si O O Si O O O Si O Si O Si Si Si O O O Si Si O O O Si O O O O O O O Si O O O O O O O O O Hf Hf O O O O O O O O Hf O O O O O O O Hf O O O O O O Hf Hf O O O O Hf O Hf Hf O O O Hf Hf O O O O Hf O O O Hf O Hf O O O Hf Hf Hf O Hf O Hf O Hf Hf Hf Hf O O Hf Mo Tm O O O O O O O O O O Mo Tm O Mo O O O O O Tm Mo Tm O O", "tags": "10000011001001100010110110111100101010111001000100110000111000100000101021221112222212211222121221111221111112211112122111212222222222111122111111111111111111111111111111", "positions_angstrom": [[8.324, 9.533, 9.648], [5.124, 1.172, 6.241], [5.323, 3.706, 8.579], [8.865, 1.651, 5.944], [7.66, 2.62, 6.463], [10.136, 1.412, 6.914], [8.262, 1.263, 12.984], [3.96, 0.434, 10.385], [8.237, 4.099, 6.211], [4.528, 6.225, 8.585], [0.117, 8.491, 12.233], [8.641, 9.618, 8.071], [7.549, 8.554, 5.22], [4.006, 2.421, 13.387], [2.892, 2.869, 12.239], [0.167, 6.698, 8.605], [8.772, 8.165, 7.369], [3.753, 8.69, 9.046], [2.95, 10.044, 9.468], [9.89, 0.076, 7.793], [9.74, 4.248, 10.185], [4.989, 1.327, 12.671], [0.75, 8.021, 7.809], [9.621, 7.412, 11.542], [1.079, 9.784, 12.005], [2.434, 0.303, 8.105], [7.194, 8.836, 10.59], [8.091, 7.955, 11.61], [2.275, 3.658, 10.945], [3.36, 4.302, 9.985], [5.025, 7.752, 8.63], [9.002, 6.321, 5.401], [6.135, 1.821, 10.316], [10.246, 2.674, 7.943], [9.376, 1.679, 11.95], [6.013, 2.256, 8.776], [0.156, 0.67, 12.185], [3.163, 4.462, 7.182], [10.253, 2.828, 9.554], [1.36, 4.84, 11.57], [6.265, 9.91, 11.371], [3.552, 1.296, 5.861], [1.809, 5.321, 6.88], [7.189, 9.188, 14.677], [9.44, 5.14, 6.429], [1.423, 5.681, 8.433], [2.34, 0.419, 6.495], [10.267, 4.593, 11.702], [8.935, 7.883, 5.761], [7.305, 10.165, 7.347], [1.716, 9.722, 10.505], [10.089, 3.126, 12.522], [4.047, 4.688, 8.574], [1.264, 8.144, 6.26], [5.156, 1.198, 7.879], [0.493, 4.634, 6.159], [6.215, 7.895, 9.718], [5.326, 0.724, 11.205], [9.263, 1.774, 10.339], [9.471, 5.82, 7.907], [0.996, 1.225, 6.09], [10.416, 8.448, 5.356], [9.554, 5.934, 12.23], [2.024, 6.709, 6.013], [6.22, 2.295, 5.751], [6.49, 9.203, 6.298], [7.465, 2.416, 8.067], [5.609, 8.139, 7.154], [10.202, 7.181, 10.048], [2.268, 9.375, 5.973], [1.294, 2.648, 10.104], [5.518, 10.246, 5.564], [4.386, 5.018, 24.73], [8.216, 4.929, 21.16], [6.87, 10.266, 22.963], [8.345, 3.267, 24.35], [1.056, 6.72, 20.14], [9.302, 8.415, 16.992], [6.485, 2.277, 15.491], [1.62, 3.264, 22.964], [4.388, 8.516, 24.727], [6.867, 3.268, 22.967], [9.593, 3.275, 22.762], [4.388, 1.517, 24.727], [4.658, 2.603, 18.134], [5.755, 5.018, 23.257], [4.346, 10.269, 22.77], [0.81, 5.332, 14.163], [9.909, 2.981, 19.084], [1.62, 6.764, 22.966], [1.946, 1.512, 24.777], [9.64, 1.519, 24.716], [0.364, 1.606, 21.089], [0.507, 5.014, 23.249], [7.89, 4.042, 13.982], [7.2, 8.518, 24.778], [1.945, 5.011, 24.779], [6.995, 3.255, 19.409], [6.699, 0.486, 18.45], [5.631, 1.572, 21.139], [9.696, 10.229, 20.604], [0.51, 8.513, 23.247], [4.342, 6.769, 22.772], [4.567, 5.248, 18.926], [8.114, 9.036, 20.486], [6.409, 7.609, 16.836], [6.761, 2.236, 17.699], [5.536, 5.074, 21.246], [3.549, 0.808, 18.066], [0.51, 1.513, 23.246], [7.201, 1.516, 24.777], [10.248, 10.459, 18.561], [8.578, 1.856, 16.906], [8.652, 3.072, 20.701], [1.188, 3.28, 20.188], [1.946, 8.515, 24.778], [1.873, 2.384, 18.226], [6.869, 6.766, 22.968], [1.623, 10.264, 22.961], [3.166, 4.228, 18.112], [3.157, 3.284, 20.198], [1.178, 7.922, 18.359], [9.639, 5.019, 24.723], [0.036, 1.636, 17.41], [9.64, 8.515, 24.718], [8.346, 6.765, 24.351], [4.34, 3.272, 22.772], [9.593, 6.768, 22.762], [7.198, 5.016, 24.78], [3.091, 3.263, 24.356], [8.346, 10.265, 24.348], [5.758, 1.516, 23.256], [9.596, 10.267, 22.762], [3.093, 10.263, 24.354], [0.333, 8.498, 21.074], [8.22, 6.872, 20.872], [6.828, 6.742, 19.442], [4.848, 6.764, 20.414], [3.092, 6.763, 24.356], [5.758, 8.517, 23.255], [5.106, 3.349, 20.412], [2.545, 5.079, 16.349], [0.59, 4.956, 21.164], [6.285, 10.317, 20.305], [6.094, 7.843, 15.144], [8.11, 0.676, 15.012], [2.952, 7.112, 20.254], [9.52, 6.661, 19.402], [4.872, 3.703, 13.927], [0.559, 3.082, 15.778], [6.329, 6.18, 14.497], [3.072, 1.737, 14.526], [9.957, 5.668, 16.609], [8.165, 1.104, 20.748], [10.254, 0.625, 15.397], [1.305, 8.452, 15.714], [0.474, 8.971, 17.184], [8.146, 6.527, 17.747], [4.416, 8.28, 14.818], [0.814, 4.901, 15.791], [4.398, 0.135, 16.506], [1.748, 0.088, 17.034], [1.536, 5.015, 18.889], [2.044, 10.11, 13.248], [6.908, 4.612, 16.604], [0.999, 1.688, 14.038], [6.509, 4.064, 14.929], [2.99, 9.858, 15.196], [4.347, 10.316, 19.481], [5.675, 8.479, 21.129]]}, "structure_after_r2SCAN": {"cell_angstrom": [10.5, 10.5, 30.0], "elements": "O Si O O Si Si O O O O O Si O Si O Si O O Si O O O O Si Si O Si O Si O Si O O O Si Si O O Si O O O Si O Si O Si Si Si O O O Si Si O O O Si O O O O O O O Si O O O O O O O O O Hf Hf O O O O O O O O Hf O O O O O O O Hf O O O O O O Hf Hf O O O O Hf O Hf Hf O O O Hf Hf O O O O Hf O O O Hf O Hf O O O Hf Hf Hf O Hf O Hf O Hf Hf Hf Hf O O Hf Mo Tm O O O O O O O O O O Mo Tm O Mo O O O O O Tm Mo Tm O O", "tags": "10000011001001100010110110111100101010111001000100110000111000100000101021221112222212211222121221111221111112211112122111212222222222111122111111111111111111111111111111", "positions_angstrom": [[8.332, 9.521, 9.645], [5.124, 1.172, 6.241], [5.323, 3.706, 8.579], [8.865, 1.651, 5.944], [7.66, 2.62, 6.463], [10.136, 1.412, 6.914], [8.253, 1.154, 12.876], [3.936, 0.421, 10.374], [8.237, 4.099, 6.211], [4.528, 6.225, 8.585], [0.12, 8.438, 12.213], [8.641, 9.618, 8.071], [7.549, 8.554, 5.22], [4.025, 2.356, 13.348], [2.884, 2.79, 12.204], [0.167, 6.698, 8.605], [8.772, 8.165, 7.369], [3.753, 8.69, 9.046], [2.941, 10.03, 9.453], [9.89, 0.076, 7.793], [9.763, 4.241, 10.197], [4.998, 1.256, 12.64], [0.75, 8.021, 7.809], [9.614, 7.361, 11.538], [1.056, 9.727, 11.901], [2.434, 0.303, 8.105], [7.205, 8.8, 10.573], [8.087, 7.906, 11.584], [2.281, 3.609, 10.923], [3.366, 4.268, 9.97], [5.025, 7.752, 8.63], [9.002, 6.321, 5.401], [6.128, 1.793, 10.302], [10.246, 2.674, 7.943], [9.362, 1.618, 11.871], [6.013, 2.256, 8.776], [0.127, 0.586, 12.048], [3.163, 4.462, 7.182], [10.255, 2.829, 9.551], [1.38, 4.804, 11.517], [6.248, 9.864, 11.321], [3.552, 1.296, 5.861], [1.809, 5.321, 6.88], [7.28, 8.95, 14.332], [9.44, 5.14, 6.429], [1.423, 5.681, 8.433], [2.34, 0.419, 6.495], [10.298, 4.546, 11.736], [8.935, 7.883, 5.761], [7.305, 10.165, 7.347], [1.675, 9.645, 10.404], [10.132, 3.025, 12.458], [4.047, 4.688, 8.574], [1.264, 8.144, 6.26], [5.156, 1.198, 7.879], [0.493, 4.634, 6.159], [6.235, 7.865, 9.687], [5.322, 0.68, 11.173], [9.232, 1.77, 10.269], [9.471, 5.82, 7.907], [0.996, 1.225, 6.09], [10.416, 8.448, 5.356], [9.569, 5.895, 12.228], [2.024, 6.709, 6.013], [6.22, 2.295, 5.751], [6.49, 9.203, 6.298], [7.465, 2.416, 8.067], [5.609, 8.139, 7.154], [10.186, 7.166, 10.038], [2.268, 9.375, 5.973], [1.302, 2.608, 10.07], [5.518, 10.246, 5.564], [4.495, 4.702, 24.384], [8.298, 4.612, 20.839], [6.979, 9.951, 22.617], [8.454, 2.952, 24.004], [1.13, 6.42, 19.768], [9.354, 8.232, 16.58], [6.618, 2.115, 15.252], [1.73, 2.948, 22.618], [4.497, 8.2, 24.381], [6.976, 2.953, 22.621], [9.702, 2.96, 22.416], [4.498, 1.201, 24.382], [4.762, 2.283, 17.861], [5.864, 4.702, 22.911], [4.455, 9.954, 22.424], [0.808, 4.978, 13.97], [10.023, 2.679, 18.784], [1.73, 6.448, 22.62], [2.055, 1.196, 24.432], [9.749, 1.204, 24.37], [0.476, 1.279, 20.748], [0.616, 4.699, 22.903], [7.921, 3.905, 13.628], [7.309, 8.203, 24.432], [2.054, 4.696, 24.433], [7.104, 2.931, 19.092], [6.863, 0.112, 18.141], [5.737, 1.259, 20.803], [9.806, 9.904, 20.282], [0.619, 8.198, 22.901], [4.451, 6.454, 22.426], [4.667, 4.931, 18.58], [8.226, 8.722, 20.141], [6.406, 7.41, 16.499], [6.827, 1.864, 17.448], [5.64, 4.774, 20.9], [3.652, 0.482, 17.812], [0.62, 1.198, 22.9], [7.31, 1.201, 24.431], [10.35, 10.141, 18.242], [8.667, 1.583, 16.659], [8.75, 2.755, 20.39], [1.315, 2.976, 19.906], [2.055, 8.2, 24.432], [1.993, 2.05, 17.98], [6.978, 6.451, 22.622], [1.732, 9.949, 22.615], [3.272, 3.914, 17.788], [3.267, 3.044, 19.886], [1.211, 7.6, 17.957], [9.748, 4.704, 24.377], [0.126, 1.366, 17.206], [9.75, 8.2, 24.372], [8.455, 6.45, 24.005], [4.45, 2.957, 22.426], [9.702, 6.452, 22.416], [7.308, 4.701, 24.434], [3.2, 2.947, 24.01], [8.456, 9.95, 24.002], [5.867, 1.201, 22.91], [9.705, 9.952, 22.416], [3.202, 9.948, 24.008], [0.454, 8.193, 20.719], [8.288, 6.545, 20.551], [6.903, 6.448, 19.101], [4.932, 6.454, 20.067], [3.202, 6.448, 24.01], [5.868, 8.202, 22.91], [5.212, 3.04, 20.102], [2.671, 4.862, 16.048], [0.706, 4.67, 20.817], [6.413, 9.985, 20.018], [6.135, 7.65, 14.797], [8.243, 0.371, 14.85], [3.033, 6.805, 19.833], [9.587, 6.382, 19.075], [4.888, 3.637, 13.847], [0.625, 2.865, 15.67], [6.413, 6.036, 14.119], [3.115, 1.649, 14.477], [10.066, 5.497, 16.399], [8.267, 0.79, 20.442], [10.39, 0.39, 15.174], [1.394, 8.221, 15.332], [0.555, 8.709, 16.809], [8.201, 6.373, 17.398], [4.464, 8.095, 14.407], [0.907, 4.673, 15.634], [4.557, -0.101, 16.237], [1.903, -0.248, 16.784], [1.595, 4.673, 18.505], [2.088, 10.108, 13.06], [7.091, 4.567, 16.271], [1.079, 1.601, 13.868], [6.627, 3.879, 14.693], [3.094, 9.663, 14.942], [4.497, 9.969, 19.173], [5.798, 8.144, 20.799]]}, "notes_on_the_results": {"known_limit": "Where our DFT code holds a lanthanide's 4f shell in the core, it uses pslibrary's PAW files with an added f projector. That projector was set by agreement with VASP, so a repeat in VASP isn't wholly independent. "}, "run_times": ["melt and quench of 2 cells with the learned potential PET-MAD, 64 runs (170 atoms): 2,460 to 6,256 s each on 4 vCPUs (AMD EPYC, Intel Xeon).", "r²SCAN relaxation in our DFT code, 127 runs (170 atoms): 142 to 1,276 s each on 16 vCPUs (AMD EPYC, Intel Xeon).", "HSE06 single point in our DFT code, 4 runs (170 atoms): 620 to 1,234 s each on 16 vCPUs (AMD EPYC, Intel Xeon)."]}